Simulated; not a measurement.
{"formula": "AgInTe2", "space_group": "I-42d", "property": "the electronic and static permittivities, Born charges and optical vibrations at Γ", "method": {"name": "the dielectric response, starting from the crystal as relaxed in B3LYP", "program": "our DFT code", "as_run": ["Our DFT code calculated the response to a field and the vibrations at Γ by perturbation theory in B3LYP, for the relaxed crystal. The force constants come from a coarser k-mesh than usual, and are corrected by the change that r²SCAN shows between the two."], "in_general": "Perturbation theory gives the electronic permittivity and, except in most magnets, the Born charges. Where it can't take the ground state's functional, another stands in. Harmonic vibrations give the ions' part. Against measurements, r²SCAN's electronic permittivity was typically 5% off (HSE06's 2%), at worst 31% high or 66% low, and the top frequency 3%. Across 120 crystals, r²SCAN's static permittivity was typically 4% off below 20, and 21% above. Our DFT code gives the electrons' response and force constants. A repeat uses VASP. Our own scripts take slopes where runs give only forces or Berry phases, impose symmetry and sum rules, find the modes, and apply Gonze and Lee's formulas."}, "notes": ["Our DFT code calculated the response to a field and the vibrations at Γ by perturbation theory in B3LYP, for the relaxed crystal. The force constants come from a coarser k-mesh than usual, and are corrected by the change that r²SCAN shows between the two."], "caution": "Some of these results are doubtful; see the notes after them.", "values": {"electronic_permittivity": null, "static_permittivity": null, "refractive_index": null, "birefringence": null, "lowest_optical_vibration_at_Γ_in_cm⁻¹": null, "highest_vibration_at_Γ_without_the_longitudinal_shift_in_cm⁻¹": null, "highest_vibration_at_Γ_with_the_longitudinal_shift_in_cm⁻¹": null}, "structure": {"cell": {"a": 6.661, "c": 13.063}, "sites": [["Ag", "4a", 0, 0, 0], ["In", "4b", 0, 0, 0.5], ["Te", "8d", 0.2524, 0.25, 0.125]], "relaxed_in": "B3LYP", "starting_structure": "a measured one from the Crystallography Open Database"}, "notes_on_the_results": {"notes": ["This tool's values are printed only as calculated, and are too unsure to count as results. The response to a field didn't converge with the k-points of our usual mesh, and no finer one was run.", "Electronic permittivity ε∞, with the ions held: 8.09 in the plane of a and b and 8.31 along c, with a mean of 8.16. Well below the gap and above the vibrations, the mean gives a refractive index of 2.857, and the birefringence is 0.039, with the higher index for a field along c.", "Born charges in e, as means over directions: Ag +1.42, In +2.89, Te −2.15 (principal values −2.79, −1.94 and −1.73).", "Static permittivity, with the ions free and the cell held: 11.2 in the plane of a and b and 11.8 along c, with a mean of 11.4. Of the 3.26 that the ions add to the mean, 0.95 comes from the vibration at 152 cm⁻¹ (kinetic energy 52% Te and 48% In), 0.62 from that at 112 cm⁻¹ (61% Te and 33% Ag) and 0.54 from that at 154 cm⁻¹ (59% Te and 41% In). The lowest vibration that adds 0.1 or more is at 90 cm⁻¹ (62% Ag, 21% Te and 17% In), and adds 0.43. The polar vibrations' mean frequency, weighted by what each adds and taken over inverse squares, is 124 cm⁻¹. That leaves out those under 90 cm⁻¹, which together add only 0.06.", "Optical vibrations at Γ, without the longitudinal shift, in cm⁻¹: 34* (×2), 45*, 51, 55* (×2), 90* (×2), 106, 106, 112*, 112* (×2), 113, 126, 152* (×2), 154*, 154* (×2), 155. Those marked * are infrared-active. The lowest one's kinetic energy is 60% Ag and 33% Te, and the highest one's 57% In and 43% Te. With the field that a long polar wave brings, the highest frequency in any direction is 171 cm⁻¹, and that vibration's kinetic energy is 51% Te and 47% In."], "on_the_method": {"caveats": ["This tool's values are printed only as calculated, and are too unsure to count as results."]}}, "run_times": {"this_calculation": ["Our DFT code, B3LYP DFPT Γ-point phonons with their ground state (8 atoms, 16 k-points): 5.4 min on 16 vCPUs (AMD EPYC).", "Our DFT code, r²SCAN DFPT Γ-point phonons with their ground state (8 atoms, 16 k-points): 1.8 min on 4 vCPUs (AMD EPYC).", "Our DFT code, r²SCAN DFPT Γ-point phonons with their ground state (8 atoms, 147 k-points): 3.6 min on 16 vCPUs (AMD EPYC).", "Our DFT code, B3LYP single point (8 atoms, 32 k-points): 58 s on 16 vCPUs (AMD EPYC).", "Our DFT code, B3LYP DFPT permittivity and Born charges with their ground state (8 atoms, 32 k-points): 3.6 min on 32 vCPUs (AMD EPYC).", "Together these used 4.7 vCPU-hours."]}}